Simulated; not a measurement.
{"formula": "C14H20ClIrN2S", "space_group": "P-1", "property": "electric field gradients and quadrupole couplings", "method": {"name": "r²SCAN+rVV10", "program": "dft", "known_error": "These runs use's own PAW data, which differ from the ground state's."}, "notes": ["The gradients are for atoms at rest. Vzz is the tensor's principal value of largest size. A coupling is the size of eQVzz/h, for the isotope's tabulated quadrupole moment Q (Stone, IAEA, INDC(NDS)-0833, 2021). A site's number counts its element's sites in the structure's order.", "Spin–orbit coupling is left out, which can move the gradients at and beside Ir. In our tests it moved some heavy elements' by next to nothing, and Bi's in Bi₂Se₃ by over half.", "Our tests had no ²H, and no ¹⁴N in a molecule. Where water or a CH₃, NH₃ or NH₄ group turns, a measured coupling is an average, and can be far smaller.", "The remaining notes are on the crystal's structure and ground state.", "In a crystal of molecules, the gap in r²SCAN+rVV10 was typically 35 to 45% narrower than by G₀W₀ in our tests."], "caution": "Some of these results are doubtful; see the notes after them.", "values": {"sites": {"N1": {"Vzz_1e21_V_per_m2": -8.87, "asymmetry": 0.01, "isotope": "14N", "quadrupole_coupling_size_MHz": 4.39, "highest_NQR_line_MHz": 3.3}, "N2": {"Vzz_1e21_V_per_m2": 3.08, "asymmetry": 0.97, "isotope": "14N", "quadrupole_coupling_size_MHz": 1.52, "highest_NQR_line_MHz": 1.51}, "H1": {"Vzz_1e21_V_per_m2": 2.8, "asymmetry": 0.1, "isotope": "2H", "quadrupole_coupling_size_MHz": 0.194, "highest_NQR_line_MHz": 0.15}, "H2": {"Vzz_1e21_V_per_m2": 2.71, "asymmetry": 0.03, "isotope": "2H", "quadrupole_coupling_size_MHz": 0.187, "highest_NQR_line_MHz": 0.142}, "H3": {"Vzz_1e21_V_per_m2": 2.72, "asymmetry": 0.04, "isotope": "2H", "quadrupole_coupling_size_MHz": 0.188, "highest_NQR_line_MHz": 0.143}, "H4": {"Vzz_1e21_V_per_m2": 2.75, "asymmetry": 0.05, "isotope": "2H", "quadrupole_coupling_size_MHz": 0.19, "highest_NQR_line_MHz": 0.144}, "H5": {"Vzz_1e21_V_per_m2": 2.66, "asymmetry": 0.02, "isotope": "2H", "quadrupole_coupling_size_MHz": 0.184, "highest_NQR_line_MHz": 0.139}, "H6": {"Vzz_1e21_V_per_m2": 2.62, "asymmetry": 0.03, "isotope": "2H", "quadrupole_coupling_size_MHz": 0.181, "highest_NQR_line_MHz": 0.137}, "H7": {"Vzz_1e21_V_per_m2": 2.68, "asymmetry": 0.02, "isotope": "2H", "quadrupole_coupling_size_MHz": 0.185, "highest_NQR_line_MHz": 0.14}, "H8": {"Vzz_1e21_V_per_m2": 2.72, "asymmetry": 0.08, "isotope": "2H", "quadrupole_coupling_size_MHz": 0.188, "highest_NQR_line_MHz": 0.145}, "H9": {"Vzz_1e21_V_per_m2": 2.66, "asymmetry": 0.03, "isotope": "2H", "quadrupole_coupling_size_MHz": 0.184, "highest_NQR_line_MHz": 0.139}, "H10": {"Vzz_1e21_V_per_m2": 2.6, "asymmetry": 0.03, "isotope": "2H", "quadrupole_coupling_size_MHz": 0.179, "highest_NQR_line_MHz": 0.136}, "H11": {"Vzz_1e21_V_per_m2": 2.63, "asymmetry": 0.05, "isotope": "2H", "quadrupole_coupling_size_MHz": 0.182, "highest_NQR_line_MHz": 0.139}, "H12": {"Vzz_1e21_V_per_m2": 2.67, "asymmetry": 0.04, "isotope": "2H", "quadrupole_coupling_size_MHz": 0.185, "highest_NQR_line_MHz": 0.14}, "H13": {"Vzz_1e21_V_per_m2": 2.42, "asymmetry": 0.2, "isotope": "2H", "quadrupole_coupling_size_MHz": 0.167, "highest_NQR_line_MHz": 0.134}, "H14": {"Vzz_1e21_V_per_m2": 2.65, "asymmetry": 0.01, "isotope": "2H", "quadrupole_coupling_size_MHz": 0.183, "highest_NQR_line_MHz": 0.138}, "H15": {"Vzz_1e21_V_per_m2": 2.74, "asymmetry": 0.08, "isotope": "2H", "quadrupole_coupling_size_MHz": 0.189, "highest_NQR_line_MHz": 0.146}, "H16": {"Vzz_1e21_V_per_m2": 2.63, "asymmetry": 0.01, "isotope": "2H", "quadrupole_coupling_size_MHz": 0.182, "highest_NQR_line_MHz": 0.137}, "H17": {"Vzz_1e21_V_per_m2": 2.6, "asymmetry": 0.01, "isotope": "2H", "quadrupole_coupling_size_MHz": 0.18, "highest_NQR_line_MHz": 0.135}, "H18": {"Vzz_1e21_V_per_m2": 2.55, "asymmetry": 0.01, "isotope": "2H", "quadrupole_coupling_size_MHz": 0.176, "highest_NQR_line_MHz": 0.133}, "H19": {"Vzz_1e21_V_per_m2": 2.73, "asymmetry": 0.07, "isotope": "2H", "quadrupole_coupling_size_MHz": 0.189, "highest_NQR_line_MHz": 0.145}, "H20": {"Vzz_1e21_V_per_m2": 2.65, "asymmetry": 0.07, "isotope": "2H", "quadrupole_coupling_size_MHz": 0.183, "highest_NQR_line_MHz": 0.141}, "Ir": {"Vzz_1e21_V_per_m2": 35.0, "asymmetry": 0.65, "Vzz_axis": "at 67° to its shortest bond (to C)", "isotope": "191Ir", "quadrupole_coupling_size_MHz": 690, "highest_NQR_line_MHz": 369}, "C1": {"Vzz_1e21_V_per_m2": 0.78, "asymmetry": 0.06}, "C2": {"Vzz_1e21_V_per_m2": 4.45, "asymmetry": 0.34}, "C3": {"Vzz_1e21_V_per_m2": 2.06, "asymmetry": 0.07}, "C4": {"Vzz_1e21_V_per_m2": 4.02, "asymmetry": 0.93}, "C5": {"Vzz_1e21_V_per_m2": 1.25, "asymmetry": 0.19}, "C6": {"Vzz_1e21_V_per_m2": 2.49, "asymmetry": 0.95}, "C7": {"Vzz_1e21_V_per_m2": -0.63, "asymmetry": 0.72}, "C8": {"Vzz_1e21_V_per_m2": -0.62, "asymmetry": 0.62}, "C9": {"Vzz_1e21_V_per_m2": 2.35, "asymmetry": 0.38}, "C10": {"Vzz_1e21_V_per_m2": 0.44, "asymmetry": 0.73}, "C11": {"Vzz_1e21_V_per_m2": 0.68, "asymmetry": 0.85}, "C12": {"Vzz_1e21_V_per_m2": 2.26, "asymmetry": 0.39}, "C13": {"Vzz_1e21_V_per_m2": 2.4, "asymmetry": 0.33}, "C14": {"Vzz_1e21_V_per_m2": 2.55, "asymmetry": 0.25}, "S": {"Vzz_1e21_V_per_m2": 19.1, "asymmetry": 0.15, "isotope": "33S", "quadrupole_coupling_size_MHz": 32.1, "highest_NQR_line_MHz": 16.1}, "Cl": {"Vzz_1e21_V_per_m2": 12.5, "asymmetry": 0.13, "isotope": "35Cl", "quadrupole_coupling_size_MHz": 24.7, "highest_NQR_line_MHz": 12.4}}}, "structure": {"cell": {"a": 7.188, "b": 8.111, "c": 12.413, "alpha": 82.5, "beta": 80.97, "gamma": 89.25}, "sites": [["N", "2i", 0.1223, 0.2972, 0.1503], ["N", "2i", 0.2268, 0.5248, 0.0198], ["H", "2i", 0.0029, 0.6613, 0.2454], ["H", "2i", -0.0514, 0.7693, 0.6361], ["H", "2i", -0.0604, 0.4233, 0.3879], ["H", "2i", 0.1057, 0.8944, 0.0971], ["H", "2i", 0.1704, 0.0317, 0.618], ["H", "2i", 0.1724, 0.7241, 0.6742], ["H", "2i", 0.1284, 0.7829, 0.42], ["H", "2i", 0.2079, 0.0386, 0.8015], ["H", "2i", 0.1736, 0.317, 0.5639], ["H", "2i", 0.3264, 0.8464, 0.0223], ["H", "2i", 0.1199, 0.8379, 0.9628], ["H", "2i", 0.1938, 0.9565, 0.2545], ["H", "2i", 0.3002, 0.5662, 0.9423], ["H", "2i", 0.3246, 0.8471, 0.4708], ["H", "2i", 0.2935, 0.5452, 0.3679], ["H", "2i", 0.4139, 0.0107, 0.5829], ["H", "2i", 0.3098, 0.0738, 0.332], ["H", "2i", 0.3705, 0.2658, 0.4725], ["H", "2i", 0.3935, 0.5114, 0.5968], ["H", "2i", 0.5126, 0.9984, 0.8587], ["Ir", "2i", 0.4252, 0.3133, 0.781], ["C", "2i", 0.0363, 0.6699, 0.6685], ["C", "2i", 0.0539, 0.4038, 0.2197], ["C", "2i", 0.0644, 0.5764, 0.1896], ["C", "2i", 0.1534, 0.6369, 0.0859], ["C", "2i", 0.1766, 0.8143, 0.0401], ["C", "2i", 0.2123, 0.358, 0.0512], ["C", "2i", 0.3055, 0.0889, 0.6223], ["C", "2i", 0.2792, 0.8098, 0.3974], ["C", "2i", 0.3295, 0.0859, 0.7421], ["C", "2i", 0.316, 0.2661, 0.5604], ["C", "2i", 0.3103, 0.9525, 0.3016], ["C", "2i", 0.3821, 0.6525, 0.3692], ["C", "2i", 0.4319, 0.3811, 0.6101], ["C", "2i", 0.5091, 0.0639, 0.7766], ["S", "2i", 0.306, 0.2192, 0.9644], ["Cl", "2i", 0.4519, 0.6042, 0.7917]], "relaxed_in": "r²SCAN+rVV10", "starting_structure": "a measured one from the Crystallography Open Database"}, "ground_state": {"method": "r²SCAN+rVV10", "program": "dft", "energy_above_hull_meV_per_atom": 171, "magnetic_order": "none"}, "notes_on_the_results": {"notes": ["By Löwdin's projections in the DFT code, Ir's d orbitals hold 7.80 electrons, and dxy + dx²−y² − (dxz + dyz)/2 − dz² is −0.52, with z along the axis of Vzz. These counts move charge from anions to cations, so they compare only between sites with like neighbours, and to about 0.03 electron. A positive imbalance makes Vzz more positive, but uneven p orbitals, which aren't counted, often outweigh it.", "The gradient at Ir is less sure than the known error says.", "Where the asymmetry is near 1, Vzz's sign and axis say little.", "The remaining notes are on the crystal's structure and ground state.", "Its volume ends 7% smaller than in the measured structure from which it began. The calculation leaves out thermal and zero-point expansion."]}, "run_times": {"this_property": ["r²SCAN+rVV10 single point with electric field gradients (78 atoms, 72 k-points): 2.1 min on 4 vCPUs (Intel Xeon).", "r²SCAN+rVV10 single point (78 atoms, 72 k-points): 53 s on 16 vCPUs (AMD EPYC).", "Together these used 23 vCPU-minutes."]}}